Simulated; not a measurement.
{"material": "amorphous SiO₂/largely crystalline HfO₂ with an oxide layer of 75% Yb and 25% Be", "family": "dipole layers between amorphous silica and largely crystalline hafnia", "design": {"dopant": "Be", "codopant": "Yb", "share": 75}, "added_cations_1e14_per_cm2": {"Be": 1.81, "Yb": 5.44}, "method": "Learned potentials made this structure. NEP89 quenched the two films, and PET-MAD relaxed them, and then, with every mass set to 25 u, melted the middle of the stack at 5000 K, held it at 3200 K for 4.5 ps, cooled it to 1400 K in 9 ps and then to 100 K, and relaxed it. r²SCAN in VASP at 420 eV (PAW, Γ point, dipole correction) then relaxed it for up to 12 steps, towards 0.12 eV/Å. Atoms tagged 0 stayed where the potentials put them, and those tagged 2 moved as one body. A threshold shift is the vacuum step of a blank, which is the same stack with a layer of HfO₂, less this stack's. The learned potential is poor for open 4f shells, so it melted Lu in place of Yb, and only the DFT relaxation tells the two apart. There Yb is trivalent, with its 4f electrons held in the core, so their levels are left out of the gap. Our DFT code has no PAW file of Eu, Gd or Yb with 4f in the core, so VASP calculated these cells. The undoped ones are our DFT code's.", "check_against_measurements": "This method missed its check: for six elements, differences between mean shifts were 0.32 V off, where 0.25 was allowed and predicting no change gives 0.44. That supports a large change's direction, and not its size. The other quantities are unchecked. No measured shift was compared for Be. No measured shift was compared for Yb.", "limits": "There is no silicon channel, gate metal or fixed charge, and the layer was put at the interface by hand. The potentials have no explicit long-range electrostatics. PET-MAD's energies favour large dipoles more than r²SCAN's do, so it probably exaggerates differences between layers. The slab's free faces can set its gap. The melt's height is fixed by an assumed volume for each oxide, which the added thickness mostly repeats.", "note": "This is one small glass. Its step scatters from glass to glass by 0.6 to 1.2 V, depending on the layer, so only the mean of many is a prediction. A state's shares are of its weight inside VASP's PAW spheres, and another division would give other shares.", "zero_of_the_shifts": "The blank only adds HfO₂ to HfO₂, which should shift nothing, yet its vacuum step lies 0.26 ± 0.05 V from that of the stack with no layer, for an unknown cause. So the zero of these shifts is unsure by about that much, and those from the blank were mostly more negative than the measured ones.", "threshold_shift_of_all_cells_V": {"mean": -0.31, "standard_error": 0.082, "cells": 125, "mean_from_the_stack_with_no_layer": -0.051}, "r2SCAN": {"vacuum_step_hafnia_less_silica_eV": -1.705, "slab_gap_eV": 3.714, "highest_filled_state_shares": {"Si": 0.01, "O": 0.94, "Hf": 0.02, "Yb": 0.03, "Be": 0.0}, "lowest_empty_state_shares": {"Si": 0.0, "O": 0.15, "Hf": 0.85, "Yb": 0.0, "Be": 0.0}, "threshold_shift_V": 0.179, "largest_force_left_eV_per_angstrom": 0.175, "dopants": {"Be": {"effective_coordination_number": 3.42, "oxygen_bond_angstrom": 1.595, "share_of_its_oxygens_on_Si": 0.0, "share_of_its_oxygens_on_Hf": 1.0}, "Yb": {"effective_coordination_number": 4.79, "oxygen_bond_angstrom": 2.172, "share_of_its_oxygens_on_Si": 0.46, "share_of_its_oxygens_on_Hf": 0.58}}, "Si_O_Si_bridges": 42, "oxygens_on_one_Si": 12, "O_O_bonds": 0}, "structure_from_the_learned_potentials": {"cell_angstrom": [10.5, 10.5, 29.0], "elements": "Si Si O O Si O Si O Si Si O O O O O O Si O O Si O O Si O O O O O Si O O O O Si O O Si Si O O Si O Si Si O O Si Si O O O O O O Si O O O O O O O Si O O Si O Si Si O O Si O O O Hf Hf O Hf Hf O Hf Hf O O O O O O Hf O O O O O O O O O Hf Hf O O O Hf Hf O O O Hf O O O O Hf O Hf O O Hf Hf O Hf Hf Hf Hf O O O O O Hf O Hf O O O O O Hf O O O Hf O O O O Yb O O Yb Yb Yb O Be O O Yb O O Yb Be", "tags": "1010111100011110001000011011000000011001111000111010100111000110000100011122122211121221221112212221211211121222212111221211212111222211212111221111111111111111111", "positions_angstrom": [[10.227, 2.013, 12.434], [3.743, 7.962, 6.259], [0.557, 6.412, 12.223], [6.683, 7.696, 8.154], [9.812, 7.499, 12.198], [1.278, 7.77, 9.654], [4.628, 8.23, 13.904], [2.709, 5.637, 9.393], [7.82, 4.75, 7.312], [2.595, 2.684, 7.589], [5.491, 1.182, 6.426], [5.765, 1.276, 12.991], [3.952, 8.132, 10.647], [4.963, 9.581, 14.646], [6.101, 9.634, 10.342], [7.615, 5.301, 8.831], [2.109, 6.927, 8.569], [10.08, 1.79, 8.425], [6.314, 6.908, 10.545], [6.416, 6.373, 9.039], [4.412, 10.348, 8.388], [3.906, 3.559, 7.908], [4.159, 0.345, 6.851], [9.669, 0.549, 12.778], [5.236, 6.995, 14.846], [9.396, 4.462, 7.149], [3.868, 2.994, 12.511], [4.364, 1.044, 10.745], [6.806, 7.455, 6.542], [1.114, 6.364, 7.437], [6.284, 1.548, 8.922], [2.072, 2.208, 9.025], [2.573, 7.153, 5.407], [4.028, 4.717, 9.029], [5.128, 5.672, 8.376], [0.334, 1.992, 10.934], [10.438, 8.729, 9.494], [6.64, 1.864, 7.356], [7.368, 5.939, 6.287], [3.045, 0.681, 13.009], [2.003, 1.25, 14.107], [8.608, 6.477, 12.563], [10.043, 10.037, 14.017], [9.496, 8.738, 6.614], [3.752, 9.564, 5.959], [1.523, 3.654, 6.915], [4.336, 1.434, 12.331], [0.708, 1.39, 9.503], [4.684, 4.139, 10.369], [0.493, 5.216, 5.219], [10.143, 8.55, 13.374], [6.892, 3.44, 7.079], [0.983, 2.408, 13.454], [9.544, 8.254, 8.176], [1.056, 6.641, 5.845], [9.604, 8.332, 10.814], [0.581, 10.236, 9.519], [1.016, 0.037, 14.557], [3.296, 7.754, 7.824], [2.926, 1.389, 6.698], [8.011, 1.134, 6.959], [2.776, 1.939, 15.359], [4.71, 4.272, 12.001], [10.473, 7.84, 5.662], [5.292, 7.533, 5.927], [9.605, 1.288, 6.931], [10.063, 10.273, 6.549], [5.324, 0.392, 9.63], [0.107, 3.94, 6.211], [7.954, 8.522, 6.072], [10.096, 2.412, 5.823], [5.487, 8.264, 11.011], [2.163, 1.123, 18.504], [8.368, 6.424, 19.567], [1.774, 4.121, 21.964], [8.494, 0.62, 23.346], [6.907, 7.846, 18.605], [4.493, 7.625, 21.77], [3.247, 0.622, 23.355], [5.908, 2.371, 22.245], [6.151, 1.162, 15.864], [1.614, 9.673, 17.995], [5.069, 10.101, 16.495], [9.745, 4.124, 21.76], [0.169, 2.322, 20.0], [9.744, 0.623, 21.763], [4.543, 2.375, 23.722], [5.744, 8.902, 20.003], [4.493, 0.626, 21.768], [0.661, 5.872, 22.245], [6.917, 6.214, 17.286], [8.949, 10.097, 15.139], [8.548, 9.003, 19.237], [9.742, 7.623, 21.76], [1.774, 7.624, 21.965], [3.087, 9.42, 19.553], [9.792, 2.374, 23.72], [7.352, 9.373, 23.769], [7.351, 5.868, 23.774], [10.014, 7.687, 19.653], [5.908, 9.372, 22.247], [2.956, 5.618, 16.329], [6.155, 4.496, 15.42], [2.101, 2.372, 23.781], [8.018, 4.544, 16.661], [9.554, 0.487, 19.586], [3.052, 2.716, 19.986], [2.102, 9.372, 23.78], [0.471, 9.465, 20.149], [3.246, 7.622, 23.357], [7.023, 0.622, 21.954], [4.493, 4.129, 21.77], [1.773, 0.622, 21.967], [3.062, 5.833, 19.392], [0.661, 2.372, 22.249], [5.67, 2.415, 20.096], [4.9, 5.833, 16.498], [5.57, 5.951, 20.137], [9.793, 9.368, 23.72], [8.497, 7.618, 23.346], [9.214, 4.61, 19.614], [7.35, 2.369, 23.768], [3.887, 0.882, 19.747], [4.066, 7.632, 19.718], [0.66, 9.371, 22.248], [3.233, 2.514, 17.161], [7.024, 4.122, 21.955], [8.642, 5.39, 14.927], [4.603, 3.974, 17.707], [7.874, 1.227, 18.89], [7.02, 7.62, 21.962], [3.246, 4.122, 23.356], [9.792, 5.869, 23.717], [8.496, 4.119, 23.344], [0.387, 5.819, 20.098], [10.284, 0.184, 17.782], [4.543, 5.873, 23.732], [0.833, 7.746, 18.09], [2.1, 5.872, 23.776], [4.403, 4.323, 19.689], [9.805, 4.897, 17.725], [3.056, 9.66, 16.744], [4.545, 9.374, 23.726], [5.906, 5.87, 22.253], [4.817, 7.492, 17.878], [8.283, 2.698, 15.903], [3.983, 5.616, 12.429], [7.61, 3.763, 18.731], [6.799, 5.998, 13.684], [4.622, 1.128, 17.944], [1.704, 3.487, 17.94], [1.503, 5.622, 17.816], [8.131, 0.649, 16.69], [6.684, 2.576, 14.332], [9.151, 3.181, 12.683], [6.961, 2.422, 19.184], [5.742, 8.093, 12.647], [6.764, 9.317, 17.228], [9.963, 4.924, 13.429], [6.205, 4.241, 12.675], [3.116, 8.064, 13.485], [2.637, 7.02, 11.818], [1.536, 2.496, 19.189]]}, "structure_after_r2SCAN": {"cell_angstrom": [10.5, 10.5, 29.0], "elements": "Si Si O O Si O Si O Si Si O O O O O O Si O O Si O O Si O O O O O Si O O O O Si O O Si Si O O Si O Si Si O O Si Si O O O O O O Si O O O O O O O Si O O Si O Si Si O O Si O O O Hf Hf O Hf Hf O Hf Hf O O O O O O Hf O O O O O O O O O Hf Hf O O O Hf Hf O O O Hf O O O O Hf O Hf O O Hf Hf O Hf Hf Hf Hf O O O O O Hf O Hf O O O O O Hf O O O Hf O O O O Yb O O Yb Yb Yb O Be O O Yb O O Yb Be", "tags": "1010111100011110001000011011000000011001111000111010100111000110000100011122122211121221221112212221211211121222212111221211212111222211212111221111111111111111111", "positions_angstrom": [[10.154, 2.174, 12.378], [3.743, 7.962, 6.259], [0.421, 6.607, 12.281], [6.683, 7.696, 8.154], [9.676, 7.689, 12.23], [1.25, 7.763, 9.654], [4.477, 8.342, 13.896], [2.699, 5.63, 9.378], [7.82, 4.75, 7.312], [2.595, 2.684, 7.589], [5.491, 1.182, 6.426], [5.634, 1.39, 13.043], [3.89, 8.161, 10.606], [4.807, 9.672, 14.681], [6.06, 9.662, 10.371], [7.615, 5.301, 8.831], [2.109, 6.927, 8.569], [10.08, 1.79, 8.425], [6.256, 6.93, 10.544], [6.416, 6.373, 9.039], [4.412, 10.348, 8.388], [3.906, 3.559, 7.908], [4.159, 0.345, 6.851], [9.491, 0.77, 12.804], [5.042, 7.1, 14.844], [9.396, 4.462, 7.149], [3.736, 3.065, 12.488], [4.318, 1.071, 10.76], [6.806, 7.455, 6.542], [1.114, 6.364, 7.437], [6.284, 1.548, 8.922], [2.072, 2.208, 9.025], [2.573, 7.153, 5.407], [4.028, 4.717, 9.029], [5.128, 5.672, 8.376], [0.34, 1.99, 10.926], [10.43, 8.755, 9.485], [6.64, 1.864, 7.356], [7.368, 5.939, 6.287], [2.916, 0.79, 13.043], [1.871, 1.403, 14.123], [8.458, 6.682, 12.587], [9.861, 10.252, 14.034], [9.496, 8.738, 6.614], [3.752, 9.564, 5.959], [1.523, 3.654, 6.915], [4.221, 1.506, 12.338], [0.713, 1.395, 9.497], [4.671, 4.165, 10.385], [0.493, 5.216, 5.219], [9.963, 8.769, 13.382], [6.892, 3.44, 7.079], [0.876, 2.556, 13.441], [9.544, 8.254, 8.176], [1.056, 6.641, 5.845], [9.555, 8.451, 10.799], [0.607, 10.242, 9.488], [0.841, 0.224, 14.581], [3.296, 7.754, 7.824], [2.926, 1.389, 6.698], [8.011, 1.134, 6.959], [2.63, 2.105, 15.387], [4.579, 4.352, 12.006], [10.473, 7.84, 5.662], [5.292, 7.533, 5.927], [9.605, 1.288, 6.931], [10.063, 10.273, 6.549], [5.295, 0.42, 9.646], [0.107, 3.94, 6.211], [7.954, 8.522, 6.072], [10.096, 2.412, 5.823], [5.419, 8.285, 11.0], [1.926, 1.336, 18.524], [8.141, 6.674, 19.567], [1.516, 4.369, 21.96], [8.236, 0.868, 23.341], [6.696, 8.06, 18.599], [4.234, 7.874, 21.766], [2.989, 0.87, 23.351], [5.65, 2.62, 22.241], [5.913, 1.351, 15.897], [1.382, 9.899, 17.997], [4.842, 10.306, 16.493], [9.487, 4.373, 21.755], [-0.045, 2.559, 20.01], [9.486, 0.871, 21.759], [4.285, 2.624, 23.717], [5.51, 9.128, 20.008], [4.235, 0.874, 21.763], [0.403, 6.12, 22.241], [6.751, 6.438, 17.274], [8.764, 10.298, 15.162], [8.319, 9.245, 19.219], [9.484, 7.872, 21.756], [1.515, 7.872, 21.961], [2.85, 9.632, 19.549], [9.533, 2.623, 23.715], [7.093, 9.621, 23.765], [7.092, 6.116, 23.77], [9.771, 7.941, 19.662], [5.65, 9.62, 22.243], [2.772, 5.891, 16.414], [5.968, 4.669, 15.488], [1.842, 2.621, 23.776], [7.816, 4.728, 16.65], [9.329, 0.738, 19.597], [2.841, 2.948, 19.955], [1.844, 9.621, 23.776], [0.224, 9.711, 20.161], [2.988, 7.871, 23.353], [6.765, 0.87, 21.95], [4.235, 4.378, 21.766], [1.515, 0.871, 21.963], [2.847, 6.07, 19.437], [0.402, 2.62, 22.245], [5.451, 2.671, 20.107], [4.718, 6.03, 16.535], [5.344, 6.183, 20.152], [9.534, 9.617, 23.716], [8.239, 7.867, 23.342], [8.978, 4.867, 19.61], [7.092, 2.618, 23.764], [3.634, 1.09, 19.75], [3.854, 7.865, 19.721], [0.401, 9.62, 22.244], [3.027, 2.724, 17.196], [6.765, 4.371, 21.951], [8.456, 5.483, 14.896], [4.381, 4.19, 17.734], [7.649, 1.464, 18.916], [6.762, 7.868, 21.957], [2.988, 4.37, 23.352], [9.534, 6.118, 23.712], [8.238, 4.368, 23.34], [0.142, 6.069, 20.103], [10.05, 0.42, 17.802], [4.285, 6.121, 23.727], [0.601, 7.984, 18.122], [1.842, 6.121, 23.772], [4.18, 4.552, 19.705], [9.586, 5.136, 17.739], [2.831, 9.869, 16.77], [4.287, 9.623, 23.722], [5.648, 6.118, 22.248], [4.64, 7.682, 17.906], [8.068, 2.867, 15.946], [3.795, 5.679, 12.383], [7.39, 3.998, 18.73], [6.643, 6.154, 13.695], [4.382, 1.334, 17.966], [1.489, 3.712, 17.933], [1.29, 5.854, 17.875], [7.918, 0.814, 16.726], [6.473, 2.74, 14.389], [9.13, 3.405, 12.488], [6.731, 2.661, 19.183], [5.615, 8.146, 12.655], [6.528, 9.534, 17.235], [9.808, 5.096, 13.391], [6.042, 4.367, 12.748], [2.979, 8.194, 13.425], [2.506, 7.131, 11.763], [1.307, 2.724, 19.177]]}, "run_times": ["melt and quench of 2 cells with the learned potential PET-MAD, 64 runs (163 atoms): 3,358 to 9,322 s each on 4 vCPUs (AMD EPYC).", "r²SCAN relaxation in VASP, 128 runs (163 atoms): 1,114 to 22,033 s each on 16 vCPUs (AMD EPYC, Intel Xeon).", "HSE06 single point in VASP, 4 runs (163 atoms): 1,211 to 2,397 s each on 16 vCPUs (AMD EPYC, Intel Xeon)."]}